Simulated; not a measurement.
{"step": "SiH2Cl2* → SiH2Cl* + Cl*", "covered_by": "N(CH3)2*, 5 in the cell, or 3.7 a nm²", "face": "C54-TiSi₂(111)", "about": "Part of a network of reactions for the thermal atomic layer deposition of TiSi2 on itself. The slab was cut from the crystal at rev-vdW-DF2's lattice (a = 4.805, b = 8.267, c = 8.541 Å), and is 6.9 Å thick, with its lowest 42% of atoms held and Si outermost. In rev-vdW-DF2 it had the lowest surface energy of 26 endings of 9 low-index faces that aren't polar, each in its smallest cell, at chemical potentials midway between those of the film's equilibria with its two neighbouring solids. In rev-vdW-DF2's tests of this slab with Cl, CO and an adatom, a finer k-mesh than the energies' moved an energy of adsorption by up to 0.01 eV (1.1%), a wider cell (where the site was the same) by 0.006 eV (0.5%), and more held layers by 0.04 eV (3.5%), where the percentages are of those energies' mean size. The film is taken to be this form of the crystal, though it may grow in another, or be amorphous.", "method": "Plane-wave PAW DFT in our DFT code. rev-vdW-DF2 made the structures and vibrations, from starts that learned potentials proposed, and r²SCAN+rVV10, optB88-vdW and RPBE are single points on those structures. optB88-vdW is close kin to rev-vdW-DF2, so their agreement shows little. RPBE has no dispersion, so it binds large fragments too weakly, to the slab and to each other. A star marks what is adsorbed. Energies are electronic, with no zero-point energy unless they say so. PET-MAD ran with D3 dispersion. The slab is Ti24Si48, with its lowest 30 atoms held, in a cell of 1.36 nm² by 25 Å, with a dipole correction. Its k-mesh is 2×2 shifted for structures and 3×3 for energies, which are extrapolated from a Gaussian smearing of 0.2 eV. Each energy had a search for lower electronic states. rev-vdW-DF2's also tested for a magnet, and the other methods have spin only where it found one. In a bond or a structure the slab's atoms are marked (s) and the layer's (l), and z is from the slab's highest atom under the layer alone. Atoms count as bonded within 1.22 times the sum of their covalent radii plus 0.1 Å, and hollows of different stacking aren't told apart. Wavenumbers are with the slab held still, so by the reduced mass the stretch of a bond to one of its atoms is too low, by up to about half where that atom is much the lighter. The layer is held still too, so the stretch of a heavy atom's bond to one of its light atoms can be several times too low. The layer's copies are spectators, and whatever the equation names is added to them. Every structure has that same count, which stay whole on the slab but are arranged anew, and its energy is taken against the layer alone, as its own search arranged it, which needn't be the lowest way. What is added can squeeze the spectators into the rest of a small cell, which can cost more than on a wide face at this coverage. Only a metal atom that is added, bare or in a complex, may bond to spectators, and not if one of its ligands is their like. Any other bond to one counts as another species, and so as another step. Whether such a layer would form, or last at a process's temperature, isn't tested here. Each reactant and product is at its lowest found, in a cell of its own with the whole layer. But SiH2Cl2* was sought by landing the free molecule, so a lower form may lie behind a barrier. A path may pass through such a form, and the values still count from the given one.", "the_layer_alone_in_rev-vdW-DF2": {"copies_by_their_bonds": {"N to 1 Si and 1 Ti": 3, "N to 1 Si": 2}}, "search": "The learned potential PET-MAD began 18 scans and 40 guesses with the bonds half made, tried tops in 64 further arrangements of the spectators, and refined the lowest. DFT tried 3 of its lowest paths, and a lower one may exist. Moves between sites, of the spectators too, are taken to be faster than the step.", "known_errors": ["Against 15 barriers of small molecules on Ru, Rh, Ir and NiAl, derived from measurements (three are those of functionals that match molecular beams, one of them RPBE), the mean absolute error was 0.41 eV (46% of the mean size) in rev-vdW-DF2, 0.50 (55%) in r²SCAN+rVV10, 0.35 (39%) in optB88-vdW and 0.16 (18%) in RPBE. On average rev-vdW-DF2 put the 7 from the gas 0.56 eV (77%) too low, the 5 splittings on the surface 0.29 eV (31%) too low and the 3 recombinations 0.28 eV (22%) too high. In rev-vdW-DF2, 29 differences between them of over 0.2 eV (0.87 on average) were 58% off, and 86% had the right sign. So rev-vdW-DF2 missed our pass mark (0.2 eV and 25%, with differences under 50% off and 85% right in sign). RPBE met it. Trends between faces are barely tested. No measured case had a halogen, a precursor or a large ligand, or was on Mo or a silicide.", "That check is of clean faces. Among spectators only two values were checked, water's binding among O on Ru and CO's barrier to burning among O on Rh (with 0.44 of a layer, against the measured 0.5), and the mean absolute error was 0.18 eV (20% of the mean size) in rev-vdW-DF2, 0.33 (37%) in r²SCAN+rVV10, 0.18 (21%) in optB88-vdW and 0.27 (30%) in RPBE. These are too few for a pass.", "A lower arrangement may exist. A fragment that is no step's reactant has seldom had such a start.", "Of 161 random states and tops on covered faces, a search twice as long from another seed found one lower by over 0.1 eV for 29 (18%), by 1.12 eV at most, and only a higher one for 25. It found one for 1 of the 2 that had none.", "In 14 random cases with no spin in the narrower cells, VASP's r²SCAN+rVV10 gave the saddles' heights over their two ends within 0.008 eV of this program's on average (1.0% of their mean size), and 0.04 eV at worst."], "outcome": "The top is a saddle that was converged on DFT's forces, with a negative curvature along its mode. DFT relaxations from its two sides gave the structures before and after it. Those could stop at 0.05 eV/Å, so either may be a shelf and no true minimum.", "top_above_the_reactants_eV": {"covered": {"r²SCAN+rVV10": 1.11, "optB88-vdW": 1.05, "RPBE": 1.81}}, "top_above_the_free_molecule_eV": {"covered": {"r²SCAN+rVV10": 0.75, "optB88-vdW": 0.58, "RPBE": 1.98, "signs": "agree"}}, "top_above_the_products_eV": {"covered": {"r²SCAN+rVV10": 1.05, "optB88-vdW": 1.15, "RPBE": 1.33}}, "reaction_energy_eV": {"covered": {"rev-vdW-DF2": 0.02, "r²SCAN+rVV10": 0.06, "optB88-vdW": -0.1, "RPBE": 0.48, "range": "0.58 eV, 352% of their mean size (0.16 eV without RPBE)", "signs": "differ"}, "clean": {"rev-vdW-DF2": -0.31, "r²SCAN+rVV10": -0.25, "optB88-vdW": -0.33, "RPBE": -0.28}}, "rates": {"about": "By transition-state theory, at kT/h over the highest in free energy of the top and the two sides, with no tunnelling, diffusion or count of equivalent paths. Where two fragments meet, a constant is per site, and is to be multiplied by both coverages. The adsorbate's atoms vibrate harmonically on a rigid slab, with imaginary modes and those under 50 cm⁻¹ raised to that, which understates the entropy of what is loosely bound. They leave out the layer's own vibrations and the entropy of its arrangements.", "°C": [200, 300, 400], "forward": {"rev-vdW-DF2_zero_point_change_to_the_top_eV": -0.05, "rev-vdW-DF2_prefactor_over_the_top_at_300_°C_per_s": "2.0e+11", "log10_rate_constant_per_s": {"rev-vdW-DF2": [1.2, 3.0, 4.2], "r²SCAN+rVV10": [0.0, 2.0, 3.4], "optB88-vdW": [0.6, 2.5, 3.8], "RPBE": [-7.5, -4.2, -1.9], "range": [8.7, 7.2, 6.1], "range_without_RPBE": [1.2, 1.0, 0.8]}}, "backward": {"rev-vdW-DF2_zero_point_change_to_the_top_eV": -0.01, "rev-vdW-DF2_prefactor_over_the_top_at_300_°C_per_s": "1.1e+12", "log10_rate_constant_per_s": {"rev-vdW-DF2": [1.8, 3.5, 4.8], "r²SCAN+rVV10": [1.0, 2.9, 4.3], "optB88-vdW": [-0.1, 2.0, 3.5], "RPBE": [-2.0, 0.4, 2.1], "range": [3.8, 3.1, 2.7], "range_without_RPBE": [1.9, 1.5, 1.3]}}, "from_the_gas": {"about": "Of an ideal gas that is trapped at every collision, and then either leaves or takes this step, on 15 sites a nm². It assumes a free way to where the path begins, which may be a ready hole in the layer, so the real chance may be orders of magnitude lower.", "collisions_per_site_and_s_at_10_Pa": [8000.0, 7300.0, 6700.0], "log10_chance_per_collision_if_the_way_in_is_free": {"rev-vdW-DF2": [-11.4, -10.0, -9.1], "r²SCAN+rVV10": [-12.5, -11.0, -9.9], "optB88-vdW": [-10.6, -9.4, -8.6], "RPBE": [-25.6, -21.8, -19.1], "range": [15.0, 12.4, 10.5], "range_without_RPBE": [1.9, 1.6, 1.3]}}}, "in_rev-vdW-DF2": {"apart": {"SiH2Cl2*": "it lies clear of the slab", "Cl*": "Cl to 1 Si", "SiH2Cl*": "Si to 1 Si"}, "along_the_path": {"before": {"eV_against_the_top_on_the_structures_mesh": -0.17, "parting_Si2–Cl5_Å": 2.18, "bonded": "Si to 1 Si and 1 Ti; H to 1 Ti"}, "top": {"eV_against_the_top_on_the_structures_mesh": 0.0, "parting_Si2–Cl5_Å": 2.62, "bonded": "Si to 1 Si and 1 Ti; H to 1 Ti; Cl to 1 Si"}, "after": {"eV_against_the_top_on_the_structures_mesh": -0.26, "parting_Si2–Cl5_Å": 3.38, "bonded": "Si to 1 Si and 1 Ti; H to 1 Ti; Cl to 1 Si"}}, "at_the_top": {"bonds_to_the_slab_Å": {"Si2–Si(s)": [2.51], "Si2–Ti(s)": [2.55], "H3–Ti(s)": [1.84], "Cl5–Si(s)": [2.42]}, "own_bonds_Å": {"Cl1–Si2": 2.12, "Si2–H3": 1.63, "Si2–H4": 1.49, "Si2–Cl5": 2.62}, "bader_charge_e": -0.82, "bader_charges_e": {"Cl1": -0.75, "Si2": 1.78, "H3": -0.58, "H4": -0.61, "Cl5": -0.66}, "work_function_eV": {"the_layer_alone": 3.29, "with_it": 3.91}, "wavenumbers_cm-1": "120i 54 68 100 128 168 191 251 435 558 720 735 1248 1367 2156", "to_the_nearest_spectators_Å": ["Cl5–H(l) 2.56", "Cl5–H(l) 2.81", "Cl1–H(l) 2.96"], "structure_Å": "Cl1 0.00 0.00 2.54; Si2 -0.79 -1.31 1.08; H3 -1.93 -0.24 0.61; H4 -0.42 -2.62 1.67; Cl5 -3.03 -2.09 2.19; Ti(s) -1.60 -0.45 -1.19; Si(s) 0.47 -1.94 -1.00; Si(s) -3.29 -2.17 -0.21; H(l) -3.68 -4.57 2.21; H(l) -4.44 0.31 2.59; H(l) 2.70 -0.94 3.34"}}, "notes": ["SiH2Cl2* is bound differently on the clean face (Si to 2 Si and 1 Ti; H to 1 Si and 1 Ti), so the two faces' values are of unlike states.", "The clean face's top is no saddle.", "In RPBE the reactant lies above the free molecule at this structure, so barriers and rates from that state mean little there."], "doubts": ["The barrier to getting through the layer from the gas has no estimate here, and may be what limits this step.", "Some of these results are doubtful; see the notes after them."], "notes_on_the_results": {"doubts": ["In rev-vdW-DF2 1 of 5 starts of SiH2Cl2* didn't stay as they were. The lowest of those became SiHCl2* + H*, 0.39 eV above the given state, which may be short-lived.", "On PET-MAD 9 of 56 starts of SiH2Cl2* broke up, so it may split where it reaches the slab, as most of those starts put it in a ready hole in the layer. Its state is only the lowest that stayed whole.", "In rev-vdW-DF2 2 of 5 starts of SiH2Cl2* on the clean face didn't stay as they were. The lowest of those became SiHCl2* + H*, 0.19 eV below the given state, which may be short-lived."]}, "run_times": ["a search for a fragment's layers with the learned potential PET-MAD (180 atoms): 5,243 s on 16 vCPUs (AMD EPYC).", "anneals by molecular dynamics, and relaxations with a learned potential, and not DFT (117 atoms): 127 s on one shared H100.", "relaxations with a learned potential, and not DFT (117 atoms): 2 s on one shared H100.", "rev-vdW-DF2 relaxation of a slab in our DFT code, 5 runs (117 atoms): 136 to 364 s each on 16 vCPUs (AMD EPYC).", "rev-vdW-DF2 single point on a slab in our DFT code, with a search for lower electronic states, 3 runs (117 to 122 atoms): 78 to 365 s each on 16 vCPUs (AMD EPYC, Intel Xeon).", "a search for a fragment's poses with the learned potential PET-MAD (77 atoms): 497 s on 16 vCPUs (AMD EPYC).", "a search for a step's saddles with the learned potential PET-MAD, 2 runs (77 to 122 atoms): 1,025 to 1,844 s each on 16 vCPUs (AMD EPYC, Intel Xeon).", "a search for a fragment's poses among spectators with the learned potential PET-MAD (122 atoms): 2,195 s on 16 vCPUs (Intel Xeon).", "rev-vdW-DF2 search for a saddle and its ends in our DFT code, with the learned potential PET-MAD choosing the steps, 3 runs (122 atoms): 155 to 2,309 s each on 16 vCPUs (AMD EPYC, Intel Xeon).", "r²SCAN+rVV10 single point on a slab in our DFT code, with a search for lower electronic states, 2 runs (117 to 122 atoms): 179 to 244 s each on 16 vCPUs (AMD EPYC).", "optB88-vdW single point on a slab in our DFT code, with a search for lower electronic states, 2 runs (117 to 122 atoms): 63 to 69 s each on 16 vCPUs (AMD EPYC, Intel Xeon).", "RPBE single point on a slab in our DFT code, with a search for lower electronic states, 2 runs (117 to 122 atoms): 45 s each on 16 vCPUs (AMD EPYC, Intel Xeon).", "rev-vdW-DF2 force constants of an adsorbate by finite differences in our DFT code (122 atoms): 707 s on 16 vCPUs (Intel Xeon)."]}